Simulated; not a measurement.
{"formula": "CaB2C2", "space_group": "I4/mcm", "property": "electronic permittivity and Born charges", "method": {"name": "HSE06 perturbation theory, with the ions held, on the structure from r²SCAN", "program": "dft", "known_error": "In our tests of HSE06 on 19 crystals without moments, the electronic permittivity was typically 2% from the measured one, and at worst 35% too low."}, "notes": ["The indices and the reflectance, at normal incidence, hold well below the gap and above the vibrations, and the polarisability is by Clausius and Mossotti's relation. A single permittivity is a mean over directions, and the single index and the reflectance follow from the mean electronic permittivity. The principal indices are listed lowest first, and the birefringence is their spread.", "Tensors have x along a and y in the plane of a and b, and a Born tensor is that of the atom at its site's listed position, with a row for each direction of the field.", "The structure's stability wasn't tested in HSE06."], "caution": "Some of these results are doubtful; see the notes after them.", "values": {"electronic_permittivity": 10.7, "refractive_index": 3.27, "principal_refractive_indices": [2.705, 3.516, 3.516], "birefringence": 0.812, "reflectance_below_the_gap": 0.282, "electronic_polarisability_Å3_per_formula_unit": 9.62, "electronic_permittivity_tensor": [[12.4, 0, 0], [0, 12.4, 0], [0, 0, 7.31]], "born_charges_e": [{"site": "Ca", "mean": 2.09, "tensor": [[1.71, 0, 0], [0, 1.71, 0], [0, 0, 2.85]]}, {"site": "B", "mean": 2.45, "tensor": [[3.49, 1.0, 0], [1.0, 3.49, 0], [0, 0, 0.38]]}, {"site": "C", "mean": -3.49, "tensor": [[-4.34, -1.23, 0], [-1.23, -4.34, 0], [0, 0, -1.8]]}]}, "structure": {"cell": {"a": 5.346, "c": 7.391}, "sites": [["Ca", "4a", 0, 0, 0.25], ["B", "8h", 0.1385, 0.6385, 0], ["C", "8h", 0.3404, 0.8404, 0]], "relaxed_in": "r²SCAN", "starting_structure": "a calculated one from the Materials Project"}, "ground_state": {"method": "r²SCAN", "program": "dft", "energy_above_hull_meV_per_atom": 0, "magnetic_order": "none"}, "notes_on_the_results": {"notes": ["Where the gap without exact exchange is narrow or closed, as it is here, HSE06's electronic permittivity can be far off.", "The remaining notes are on the crystal's structure and ground state.", "At its size, the gap in r²SCAN is typically 20 to 40% too narrow, by our tests, and can be under half the real one."]}, "run_times": {"this_property": ["HSE06 single point (10 atoms, 75 k-points): 8 s on 16 vCPUs (AMD EPYC).", "HSE06 DFPT permittivity and Born charges with their ground state (10 atoms, 75 k-points): 3.0 min on 16 vCPUs (AMD EPYC).", "HSE06 DFPT permittivity and Born charges with their ground state (10 atoms, 7×7×7 k-mesh, 8×8×8 k-mesh for the field's response in a reduced basis, 3×3×3 k-mesh for the exact exchange in that response): 4.7 min on 32 vCPUs (AMD EPYC).", "Together these used 3.3 vCPU-hours."]}}